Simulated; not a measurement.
{"material": "amorphous SiO₂/largely crystalline HfO₂ with an oxide layer of 50% Cs and 50% Hg", "family": "dipole layers between amorphous silica and largely crystalline hafnia", "design": {"dopant": "Hg", "codopant": "Cs", "share": 50}, "added_cations_1e14_per_cm2": {"Cs": 3.63, "Hg": 3.63}, "method": "Learned potentials made this structure. NEP89 quenched the two films, and PET-MAD relaxed them, and then, with every mass set to 25 u, melted the middle of the stack at 5000 K, held it at 3200 K for 4.5 ps, cooled it to 1400 K in 9 ps and then to 100 K, and relaxed it. r²SCAN at 500 eV (PAW, Γ point, dipole correction) then relaxed it for up to 12 steps, towards 0.12 eV/Å. Atoms tagged 0 stayed where the potentials put them, and those tagged 2 moved as one body. The undoped stacks' and crystalline oxides' values were calculated beforehand in the DFT code, with the same PAW files. A threshold shift is the vacuum step of a blank, which is the same stack with a layer of HfO₂, less this stack's.", "check_against_measurements": "This method missed its check: for six elements, differences between mean shifts were 0.32 V off, where 0.25 was allowed and predicting no change gives 0.44. That supports a large change's direction, and not its size. The other quantities are unchecked. No measured shift was compared for Cs. No measured shift was compared for Hg.", "limits": "There is no silicon channel, gate metal or fixed charge, and the layer was put at the interface by hand. The potentials have no explicit long-range electrostatics. PET-MAD's energies favour large dipoles more than r²SCAN's do, so it probably exaggerates differences between layers. The slab's free faces can set its gap. The melt's height is fixed by an assumed volume for each oxide, which the added thickness mostly repeats.", "note": "This is one small glass. Its step scatters from glass to glass by 0.6 to 1.2 V, depending on the layer, so only the mean of many is a prediction. A state's shares are as the DFT code divides it among the atoms, and another division would give other shares.", "zero_of_the_shifts": "The blank only adds HfO₂ to HfO₂, which should shift nothing, yet its vacuum step lies 0.26 ± 0.05 V from that of the stack with no layer, for an unknown cause. So the zero of these shifts is unsure by about that much, and those from the blank were mostly more negative than the measured ones.", "threshold_shift_of_all_cells_V": {"mean": -1.656, "standard_error": 0.107, "cells": 99, "mean_from_the_stack_with_no_layer": -1.392}, "left_out_of_the_mean_because": "the gap was under 0.2 eV", "r2SCAN": {"vacuum_step_hafnia_less_silica_eV": -0.466, "slab_gap_eV": 0.036, "highest_filled_state_shares": {"O": 0.91, "Si": 0.0, "Hf": 0.03, "Hg": 0.05, "Cs": 0.0}, "lowest_empty_state_shares": {"O": 0.95, "Si": 0.0, "Hf": 0.03, "Hg": 0.01, "Cs": 0.0}, "threshold_shift_V": -0.55, "largest_force_left_eV_per_angstrom": 0.133, "dopants": {"Cs": {"effective_coordination_number": 5.91, "oxygen_bond_angstrom": 3.198, "share_of_its_oxygens_on_Si": 0.76, "share_of_its_oxygens_on_Hf": 0.32}, "Hg": {"effective_coordination_number": 1.51, "oxygen_bond_angstrom": 1.999, "share_of_its_oxygens_on_Si": 0.67, "share_of_its_oxygens_on_Hf": 0.33}}, "Si_O_Si_bridges": 45, "oxygens_on_one_Si": 7, "O_O_bonds": 0}, "structure_from_the_learned_potentials": {"cell_angstrom": [10.5, 10.5, 30.0], "elements": "O Si O O O Si Si Si Si O O Si O O O O Si O O O O O O Si O Si O O O O O Si O O O O Si O O Si O O Si O Si Si O O O Si Si Si Si O Si Si O Si O O O Si Si O O O O O O O O O O Hf O O O Hf Hf Hf O O O Hf O O O O Hf Hf Hf Hf O Hf Hf O O O O O Hf Hf O O O Hf Hf Hf O O O O O O O Hf O O O O O O O Hf O O Hf Hf Hf O O Hf O O O O Hf O O O O O O Hf O Hg Cs Hg Cs Hg O Cs O O O Cs O Hg", "tags": "10011101111111000001100011010111011110101011100001010001110100000111000122221112212121111111212211222121222122221112111221121212211122112211221211111111111111", "positions_angstrom": [[2.311, 8.599, 11.901], [4.524, 10.298, 5.899], [1.972, 4.996, 6.445], [3.163, 10.362, 9.854], [2.916, 6.22, 10.667], [4.262, 0.684, 12.839], [3.104, 3.962, 7.015], [4.478, 8.203, 14.074], [7.125, 2.022, 11.805], [1.089, 8.997, 9.841], [3.66, 9.464, 19.263], [3.687, 8.897, 16.794], [4.525, 9.737, 13.484], [8.42, 1.068, 12.191], [4.598, 0.019, 7.537], [3.506, 0.895, 5.236], [0.924, 6.164, 6.91], [7.426, 4.479, 6.292], [9.435, 8.549, 8.609], [3.692, 6.936, 13.264], [9.7, 4.056, 12.248], [1.912, 10.171, 6.841], [0.801, 6.593, 8.479], [9.848, 1.529, 6.243], [5.074, 8.24, 17.355], [8.602, 7.457, 11.521], [3.828, 8.836, 5.675], [1.764, 2.971, 17.175], [4.62, 3.964, 6.348], [7.202, 3.426, 12.71], [5.16, 6.448, 9.307], [0.137, 7.791, 9.414], [3.237, 8.404, 8.194], [5.711, 1.193, 12.031], [7.321, 7.651, 10.54], [4.815, 7.931, 11.369], [1.961, 9.959, 11.017], [7.57, 10.186, 7.492], [8.297, 6.31, 12.669], [2.565, 8.672, 6.719], [8.962, 8.976, 12.044], [9.697, 3.078, 6.65], [8.275, 4.689, 12.17], [5.577, 9.083, 9.291], [5.79, 7.719, 10.118], [2.15, 1.126, 6.119], [9.974, 0.565, 7.556], [9.91, 5.659, 6.526], [6.497, 2.114, 6.879], [4.021, 5.359, 9.756], [7.138, 0.727, 6.309], [9.342, 10.436, 11.408], [8.919, 4.444, 6.998], [8.658, 4.427, 8.617], [4.135, 9.626, 8.822], [7.339, 4.014, 9.537], [7.285, 2.525, 10.226], [3.337, 7.381, 11.749], [6.092, 4.233, 8.494], [0.457, 0.226, 11.51], [2.488, 2.455, 7.015], [8.942, 10.105, 8.375], [6.124, 3.7, 6.951], [1.508, 7.546, 6.236], [8.492, 1.073, 5.464], [7.499, 5.025, 10.75], [8.822, 0.164, 9.88], [9.906, 7.0, 10.646], [3.309, 4.565, 8.48], [6.03, 0.002, 5.363], [0.724, 1.404, 5.386], [4.629, 4.282, 10.776], [3.581, 2.755, 22.946], [5.332, 3.872, 23.227], [0.085, 5.282, 22.746], [5.325, 5.243, 24.696], [10.48, 9.44, 19.138], [7.058, 0.28, 20.603], [7.108, 5.523, 20.584], [7.084, 1.289, 24.337], [7.082, 0.032, 22.755], [8.72, 2.78, 17.19], [1.83, 10.492, 24.709], [5.316, 2.875, 19.565], [7.079, 8.006, 22.938], [5.405, 9.366, 21.105], [1.803, 9.399, 21.086], [6.032, 7.915, 14.327], [1.813, 8.193, 19.375], [3.579, 0.332, 20.65], [0.089, 5.523, 20.584], [1.783, 2.901, 19.274], [3.57, 5.283, 22.746], [8.852, 2.826, 19.24], [8.835, 3.87, 23.23], [8.828, 5.245, 24.697], [1.82, 4.124, 21.048], [5.358, 6.602, 20.819], [8.837, 10.493, 24.707], [5.332, 10.493, 24.71], [5.329, 9.123, 23.237], [3.549, 5.558, 20.591], [3.578, 0.031, 22.753], [5.325, 1.423, 21.001], [0.084, 2.756, 22.948], [3.575, 6.534, 24.331], [1.832, 3.873, 23.234], [0.072, 0.32, 20.584], [0.083, 0.033, 22.749], [0.078, 8.007, 22.941], [5.335, 2.436, 24.757], [1.824, 7.686, 24.761], [8.806, 4.111, 21.026], [0.044, 6.963, 19.032], [5.346, 4.118, 21.142], [3.583, 1.286, 24.337], [7.185, 6.938, 19.055], [8.853, 6.654, 20.955], [7.171, 9.417, 19.115], [1.834, 2.435, 24.764], [5.33, 7.683, 24.759], [0.072, 1.686, 19.042], [8.814, 9.369, 21.147], [7.077, 6.536, 24.326], [4.104, 10.422, 16.395], [7.074, 5.282, 22.742], [5.355, 8.106, 19.377], [8.83, 9.124, 23.233], [0.084, 1.284, 24.337], [8.798, 1.378, 20.776], [3.534, 6.966, 19.136], [8.854, 8.116, 19.551], [7.086, 2.756, 22.943], [8.825, 7.685, 24.758], [2.212, 8.59, 17.399], [4.069, 1.966, 13.886], [1.828, 9.124, 23.234], [3.577, 8.006, 22.947], [2.844, 0.608, 12.047], [3.644, 4.205, 19.106], [1.828, 5.244, 24.708], [8.833, 2.436, 24.764], [1.826, 1.415, 20.785], [0.078, 6.537, 24.331], [6.979, 4.175, 19.079], [6.637, 6.385, 15.499], [7.035, 0.119, 16.434], [7.689, 4.413, 16.624], [10.367, 2.359, 14.619], [2.86, 1.425, 16.66], [3.507, 8.142, 15.341], [0.781, 3.207, 10.108], [3.66, 1.727, 19.097], [0.074, 4.197, 19.084], [1.788, 6.652, 20.852], [2.128, 5.737, 16.514], [6.938, 1.673, 19.059], [4.227, 3.448, 12.524]]}, "structure_after_r2SCAN": {"cell_angstrom": [10.5, 10.5, 30.0], "elements": "O Si O O O Si Si Si Si O O Si O O O O Si O O O O O O Si O Si O O O O O Si O O O O Si O O Si O O Si O Si Si O O O Si Si Si Si O Si Si O Si O O O Si Si O O O O O O O O O O Hf O O O Hf Hf Hf O O O Hf O O O O Hf Hf Hf Hf O Hf Hf O O O O O Hf Hf O O O Hf Hf Hf O O O O O O O Hf O O O O O O O Hf O O Hf Hf Hf O O Hf O O O O Hf O O O O O O Hf O Hg Cs Hg Cs Hg O Cs O O O Cs O Hg", "tags": "10011101111111000001100011010111011110101011100001010001110100000111000122221112212121111111212211222121222122221112111221121212211122112211221211111111111111", "positions_angstrom": [[2.34, 8.586, 11.912], [4.524, 10.298, 5.899], [1.972, 4.996, 6.445], [3.141, 10.369, 9.84], [2.983, 6.164, 10.857], [4.284, 0.674, 12.911], [3.104, 3.962, 7.015], [4.598, 8.255, 14.284], [7.15, 2.008, 11.827], [1.083, 8.975, 9.869], [4.111, 9.978, 19.803], [4.068, 9.149, 17.118], [4.524, 9.776, 13.665], [8.448, 1.048, 12.198], [4.598, 0.019, 7.537], [3.506, 0.895, 5.236], [0.924, 6.164, 6.91], [7.426, 4.479, 6.292], [9.435, 8.549, 8.609], [3.65, 7.102, 13.503], [9.734, 4.0, 12.16], [1.912, 10.171, 6.841], [0.801, 6.593, 8.479], [9.848, 1.529, 6.243], [5.491, 8.778, 17.832], [8.613, 7.43, 11.521], [3.828, 8.836, 5.675], [2.398, 3.415, 17.794], [4.62, 3.964, 6.348], [7.24, 3.412, 12.72], [5.125, 6.451, 9.364], [0.132, 7.782, 9.415], [3.237, 8.404, 8.194], [5.739, 1.178, 12.108], [7.321, 7.633, 10.562], [4.877, 7.86, 11.51], [1.984, 9.93, 11.02], [7.57, 10.186, 7.492], [8.356, 6.266, 12.668], [2.565, 8.672, 6.719], [8.988, 8.951, 12.041], [9.697, 3.078, 6.65], [8.311, 4.652, 12.151], [5.536, 9.074, 9.38], [5.775, 7.702, 10.192], [2.15, 1.126, 6.119], [9.974, 0.565, 7.556], [9.91, 5.659, 6.526], [6.497, 2.114, 6.879], [4.004, 5.345, 9.8], [7.138, 0.727, 6.309], [9.354, 10.414, 11.405], [8.919, 4.444, 6.998], [8.658, 4.427, 8.617], [4.135, 9.626, 8.822], [7.334, 3.998, 9.537], [7.277, 2.508, 10.24], [3.385, 7.379, 11.915], [6.092, 4.233, 8.494], [0.476, 0.212, 11.516], [2.488, 2.455, 7.015], [8.942, 10.105, 8.375], [6.124, 3.7, 6.951], [1.508, 7.546, 6.236], [8.492, 1.073, 5.464], [7.494, 5.004, 10.758], [8.838, 0.162, 9.882], [9.899, 6.972, 10.628], [3.309, 4.565, 8.48], [6.03, 0.002, 5.363], [0.724, 1.404, 5.386], [4.647, 4.196, 10.722], [4.092, 3.319, 23.53], [5.842, 4.436, 23.811], [0.596, 5.846, 23.329], [5.836, 5.807, 25.28], [11.026, 9.96, 19.717], [7.573, 0.822, 21.196], [7.606, 6.085, 21.181], [7.595, 1.853, 24.921], [7.593, 0.596, 23.339], [9.252, 3.343, 17.797], [2.341, 11.057, 25.293], [5.841, 3.416, 20.155], [7.59, 8.57, 23.522], [5.886, 9.932, 21.629], [2.327, 9.959, 21.646], [6.157, 7.896, 14.291], [2.314, 8.715, 19.909], [4.101, 0.846, 21.242], [0.595, 6.066, 21.186], [2.327, 3.422, 19.882], [4.081, 5.847, 23.33], [9.353, 3.389, 19.83], [9.346, 4.435, 23.814], [9.339, 5.809, 25.281], [2.326, 4.702, 21.629], [5.867, 7.194, 21.375], [9.348, 11.057, 25.291], [5.843, 11.058, 25.294], [5.84, 9.688, 23.821], [4.068, 6.105, 21.201], [4.089, 0.595, 23.337], [5.847, 1.989, 21.583], [0.595, 3.32, 23.532], [4.086, 7.098, 24.915], [2.343, 4.437, 23.818], [0.598, 0.858, 21.19], [0.594, 0.597, 23.333], [0.589, 8.571, 23.525], [5.846, 3.0, 25.341], [2.335, 8.25, 25.344], [9.329, 4.689, 21.59], [0.52, 7.478, 19.58], [5.854, 4.704, 21.709], [4.094, 1.85, 24.921], [7.682, 7.482, 19.606], [9.353, 7.226, 21.528], [7.661, 9.961, 19.658], [2.345, 2.999, 25.348], [5.84, 8.247, 25.343], [0.603, 2.221, 19.646], [9.319, 9.937, 21.696], [7.588, 7.1, 24.91], [4.256, 10.683, 16.573], [7.585, 5.846, 23.325], [5.851, 8.649, 19.884], [9.341, 9.688, 23.817], [0.595, 1.848, 24.921], [9.312, 1.939, 21.351], [4.066, 7.47, 19.694], [9.35, 8.659, 20.118], [7.597, 3.321, 23.527], [9.336, 8.25, 25.342], [2.668, 8.877, 17.882], [4.036, 1.99, 13.906], [2.338, 9.688, 23.818], [4.088, 8.57, 23.531], [2.882, 0.568, 12.084], [4.146, 4.701, 19.727], [2.339, 5.808, 25.292], [9.344, 3.0, 25.348], [2.367, 1.977, 21.38], [0.588, 7.102, 24.915], [7.502, 4.712, 19.673], [7.006, 6.571, 15.569], [7.269, 0.705, 16.939], [8.202, 4.847, 16.983], [11.239, 2.187, 13.952], [3.258, 1.766, 17.181], [3.933, 8.224, 15.761], [0.757, 3.131, 9.95], [4.206, 2.215, 19.626], [0.613, 4.73, 19.661], [2.301, 7.223, 21.397], [1.726, 6.164, 16.944], [7.455, 2.204, 19.622], [4.253, 3.41, 12.481]]}, "run_times": ["melt and quench of 2 cells with the learned potential PET-MAD, 64 runs (158 atoms): 2,548 to 8,130 s each on 4 vCPUs (AMD EPYC, Intel Xeon).", "r²SCAN relaxation, 119 runs (158 atoms): 164 to 1,508 s each on 16 vCPUs (AMD EPYC, Intel Xeon).", "HSE06 single point, 3 runs (158 atoms): 474 to 675 s each on 16 vCPUs (AMD EPYC)."]}